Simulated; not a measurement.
{"formula": "BaCa(CO3)2", "space_group": "P2_1/m", "property": "lattice thermal conductivity", "of": {"temperature_K": 600}, "method": {"name": "the phonons' Boltzmann equation with three-phonon, four-phonon and isotope scattering, and wave-like tunnelling between branches, on forces from r²SCAN", "program": "The DFT code, phono3py 4.13 and FourPhonon 1.3, with our own scripts for the force constants", "known_error": "In our tests near 300 K, some in PBEsol, crystals that were too anharmonic for this method or had imaginary modes came out at 0.3 to 4 times the measured value."}, "notes": ["An element's sites are numbered in the order in which the structure lists them.", "Wavevectors q are in the reciprocal axes of the conventional cell.", "The remaining notes are on the crystal's structure and ground state.", "The gap in r²SCAN is typically 20 to 30% too narrow, by our tests."], "caution": "Some of these results are doubtful; see the notes after them.", "values": {"conductivity_W_per_m_K": null}, "structure": {"cell": {"a": 6.541, "b": 5.249, "c": 8.094, "beta": 106.21}, "sites": [["Ba", "2e", 0.2102, 0.25, 0.3518], ["Ca", "2e", 0.3038, 0.25, 0.8767], ["C", "2e", 0.7478, 0.25, 0.399], ["C", "2e", 0.7531, 0.25, 0.8854], ["O", "2e", 0.64, 0.25, 0.5085], ["O", "2e", 0.9374, 0.25, 0.8638], ["O", "4f", 0.1923, 0.5382, 0.6538], ["O", "4f", 0.3475, 0.5394, 0.1064]], "relaxed_in": "r²SCAN", "starting_structure": "a measured one from the Crystallography Open Database"}, "ground_state": {"method": "r²SCAN", "program": "dft", "energy_above_hull_meV_per_atom": 0, "magnetic_order": "none"}, "notes_on_the_results": {"notes": ["The conductivity isn't settled, since the calculation gives its phonons a mean width of 18.6% of their frequencies, counting none as over 100%, which is too wide for the method, whose limit is 8%. That width may be the method's error, since the crystal has stiff bonds, with phonons up to 1586 cm⁻¹, and where such bonds swing, as in a molecular ion, this method can overstate four-phonon scattering. Without four-phonon scattering, whose calculated rates are unsure once they are so high, the mean width would be 5.3%. The fitted force constants give no imaginary phonon.", "The solution itself came to 0.90 W/(m K), as a mean over directions. That and the figures below may be far off, and count as no values. In our tests, crystals that were too anharmonic mostly came out at 0.4 to 0.9 times their measured conductivities, but CuI at 4 times. The force constants were fitted to the forces in 70 randomly displaced supercells, with Born charges found by perturbation theory with r²SCAN.", "By direction, the solution came to 0.96 W/(m K) along a, 1.05 along b and 0.74 along c, and its principal values are 0.65, 0.99 and 1.05. The lowest lies 15° from the normal to a and b.", "The heat capacity is 2.59 MJ/(m³ K). In displacements as large as classical thermal motion's, the cubic forces are 19% of the harmonic ones. The strongest bonds set that figure, which says little of a loosely held atom. Over all the modes, most of which carry little heat, the phonons' widths are on average 18.6% of their frequencies, and would be 5.3% without four-phonon scattering. Four-phonon collisions make 43% of the scattering of those that carry the heat.", "Half of the heat is carried by phonons below 47 cm⁻¹, and nine tenths below 290, in a spectrum that reaches 1586 and whose widest gap runs from 368 to 674. Half is carried by free paths of over 3.8 nm, in modes that hold 0.51% of the heat capacity. Half is carried by phonons that are faster than 2.3 km/s, and half by those that live longer than 1.6 ps. These medians follow whichever modes still carry the heat, so more scattering can raise them.", "By frequency, in steps of 100 cm⁻¹ from zero, the shares of the heat are 76, 9, 6, 4, 0, 0 and 1%, with 4% above 700. By branch, counted from the lowest at each wavevector, the first 6 carry 25, 26, 19, 3, 1 and 1%, and the other 54 together 25%.", "These are the 8 modes with the largest shares of the heat on this mesh of 315 wavevectors, each with its number of equivalent wavevectors, its frequency, speed and lifetime, and their joint share: branch 1 at q = (0, 0, 1/5), ×2, 22 cm⁻¹, 2.7 km/s, 13 ps, 5.6%; branch 3 at q = (0, 0, 1/5), ×2, 38 cm⁻¹, 4.2 km/s, 4.2 ps, 4.3%; branch 2 at q = (1/7, 0, 0), ×2, 20 cm⁻¹, 2.5 km/s, 10 ps, 3.3%; branch 2 at q = (0, 1/9, 0), ×2, 24 cm⁻¹, 3.3 km/s, 6.1 ps, 3.1%; branch 1 at q = (0, 1/9, 1/5), ×4, 25 cm⁻¹, 2.2 km/s, 6.4 ps, 2.9%; branch 3 at q = (1/7, 0, 0), ×2, 42 cm⁻¹, 4.6 km/s, 2.6 ps, 2.8%; branch 3 at q = (0, 1/9, 0), ×2, 43 cm⁻¹, 5.7 km/s, 1.6 ps, 2.4%; branch 2 at q = (1/7, 1/9, 0), ×4, 38 cm⁻¹, 3.1 km/s, 2.7 ps, 2.2%. The modes nearest Γ also stand for the longer waves that the mesh misses, so their shares, and those of the lowest frequencies, depend on the mesh. The four-phonon rates are sampled at random, so the lifetime and share of a mode that is scattered mostly that way can be far off.", "It would be 44% higher without four-phonon scattering, the same with one isotope of each element, and the same by relaxation times, which treat every collision as resisting the flow. Tunnelling between modes gives 61% of it, or 0.55 W/(m K), which is left out of the shares of the heat above. Our own correction for the longest sound waves, which phono3py's mesh samples poorly, gives 7% of the conductivity. In grains of 100 nm, whose walls scatter every phonon, it is 0.87 W/(m K), or 97% as much. Of the heat in those grains, tunnelling aside, half is carried below 51 cm⁻¹ and nine tenths below 299, and the lowest three branches carry 67%. With the bulk crystal's tunnelling, the conductivity within such a grain is 0.94 W/(m K) along a, 1.03 along b and 0.71 along c. Tunnelling isn't calculated again for the mean values without four-phonon scattering, with one isotope of each element and in grains, but is held at 0.55 W/(m K).", "By the fitted force constants, the lowest optical mode at Γ is 72 cm⁻¹, with 67% of its kinetic energy on Ba and 19% on O; and the lowest mode of the waves that double the cell, at q = (0, 0, 1/2), is 44 cm⁻¹, moving the atoms mostly along b, with 72% of its kinetic energy on Ba and 22% on O (15% on O3).", "At 600 K its phonons are strongly damped. Heat then also shifts their frequencies, which is left out, and can change the value by a third or more. The widths and the four-phonon share may be too high, and the conductivity too low, since the crystal has stiff bonds, with phonons up to 1586 cm⁻¹, and where such bonds swing, as in a molecular ion, this method can overstate four-phonon scattering.", "A separate calculation of its harmonic spectrum, by frozen waves, found no imaginary mode at its own wavevectors."]}, "run_times": {"this_property": ["Drawing of randomly displaced supercells: 2 s on 4 vCPUs (AMD EPYC).", "r²SCAN single point, 68 runs: from 7 s (100 atoms, 2 k-points) to 20 s (100 atoms, 2×2×2 k-mesh) on 16 vCPUs (AMD EPYC), summing to 12 min.", "r²SCAN single point, 6 runs (60 atoms, 4 k-points): 17 to 22 s each on 4 vCPUs (AMD EPYC), summing to 1.9 min.", "r²SCAN DFPT permittivity and Born charges with their ground state (20 atoms, 36 k-points, further k-points of its own for the field's response): 12 s on 16 vCPUs (AMD EPYC).", "phono3py and FourPhonon, phonon Boltzmann transport with three-phonon scattering and randomly sampled four-phonon processes, after a fit of force constants to given forces (20 atoms, 315 three-phonon q-points): 4.8 min on 16 vCPUs (AMD EPYC).", "Together these used 4.7 vCPU-hours."]}}